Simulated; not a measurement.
{"formula": "InSb3(PO4)6", "space_group": "Pc", "property": "orbital make-up of the electronic states", "method": {"name": "r²SCAN, with Löwdin's projections of the states", "program": "our DFT code", "known_error": "In our tests on 61 crystals, our DFT code and VASP agreed within 0.05 eV on a centre and 1 point on a share nine times in ten, but another choice of orbitals often changes a share by 10 to 60% of itself, and typically moves a centre by 0.1 eV, or by 0.3 for an early metal's d and 0.7 for a metal's p."}, "notes": ["Our DFT code projects the states on free atoms' orbitals, made orthogonal by Löwdin's method, and our own script averages over energy, so counts and shares are approximate.", "A shell's centre is the mean energy of the middle 80% of its filled states, over all its element's atoms, and its marks are the means around their 10% and 90% points. Its count includes its share of the bonds, so a formally empty shell has one too.", "What a shell has below the lowest energy that is counted, as in the 2s bands of N, O and F, is left out, so its count can be short.", "Energies are from the valence-band top, and states are counted down to −12 eV, or −17 for In 5s and Sb 5s. A shell may have gaps between its marks, so its centre is a mean and needn't be a level. Weight in a distant band can pull a mark far out, and the centre too.", "The shares of the highest filled and the lowest empty state are means over any states that are degenerate with them. Those within 0.3 eV can differ, since a flatter band nearby can outweigh that state.", "The rest of the states lies in shells that aren't named, such as most elements' outer s, or in no orbital, as between the atoms.", "These states are calculated without spin–orbit coupling, which would split In 5p and Sb 5p.", "The remaining notes are on the crystal's structure and ground state.", "The gap in r²SCAN is typically 20 to 30% too narrow, by our tests."], "structure": {"cell": {"a": 8.405, "b": 8.674, "c": 14.408, "beta": 124.67}, "sites": [["In", "2a", 0.0014, 0.2202, 0.002], ["Sb", "2a", 0.2385, 0.2186, 0.7387], ["Sb", "2a", 0.5085, 0.2818, 0.508], ["Sb", "2a", 0.7396, 0.2828, 0.2377], ["P", "2a", 0.1118, 0.1379, 0.4687], ["P", "2a", 0.3479, 0.3694, 0.9783], ["P", "2a", 0.4131, 0.1315, 0.2694], ["P", "2a", 0.6177, 0.3751, 0.7652], ["P", "2a", 0.8308, 0.0051, 0.6206], ["P", "2a", 0.9124, 0.4976, 0.6313], ["O", "2a", 0.0657, 0.0287, 0.9407], ["O", "2a", 0.1119, 0.4203, 0.6843], ["O", "2a", 0.2003, 0.1729, 0.5938], ["O", "2a", 0.2102, 0.3775, 0.0125], ["O", "2a", 0.2166, 0.1871, 0.1781], ["O", "2a", 0.2598, 0.1823, 0.4416], ["O", "2a", 0.2763, 0.2496, 0.8834], ["O", "2a", 0.3728, 0.4755, 0.434], ["O", "2a", 0.405, 0.0359, 0.8041], ["O", "2a", 0.4777, 0.3324, 0.7977], ["O", "2a", 0.5083, 0.2313, 0.377], ["O", "2a", 0.5086, 0.3511, 0.6367], ["O", "2a", 0.5538, 0.3164, 0.0754], ["O", "2a", 0.56, 0.1333, 0.236], ["O", "2a", 0.6383, 0.0869, 0.5834], ["O", "2a", 0.643, 0.4477, 0.2853], ["O", "2a", 0.7635, 0.3666, 0.5727], ["O", "2a", 0.8018, 0.2855, 0.8302], ["O", "2a", 0.8277, 0.054, 0.0224], ["O", "2a", 0.8609, 0.121, 0.2054], ["O", "2a", 0.8747, 0.3844, 0.0461], ["O", "2a", 0.909, 0.4365, 0.2308], ["O", "2a", 0.9352, 0.2474, 0.3994], ["O", "2a", 0.9997, 0.1179, 0.6959]], "relaxed_in": "r²SCAN", "starting_structure": "a calculated one from the Materials Project"}, "values": {"filled_shells": {"In 5s": {"electrons_per_atom": 0.5, "centre_eV": -6.26, "lower_mark_eV": -7.9, "upper_mark_eV": -2.9}, "In 5p": {"electrons_per_atom": 0.7, "centre_eV": -4.45, "lower_mark_eV": -6.5, "upper_mark_eV": -1.7}, "Sb 5s": {"electrons_per_atom": 0.6, "centre_eV": -10.27, "lower_mark_eV": -11.5, "upper_mark_eV": -5.1}, "Sb 5p": {"electrons_per_atom": 1.1, "centre_eV": -6.86, "lower_mark_eV": -9.0, "upper_mark_eV": -2.9}, "P 3p": {"electrons_per_atom": 1.1, "centre_eV": -5.22, "lower_mark_eV": -8.2, "upper_mark_eV": -2.3}, "O 2p": {"electrons_per_atom": 5.0, "centre_eV": -2.84, "lower_mark_eV": -7.3, "upper_mark_eV": -0.5}}, "shares_within_0.3_eV_of_the_valence_band_top_percent": {"O 2p": 97, "P 3p": 1, "the rest": 2}, "shares_within_0.3_eV_of_the_conduction_band_bottom_percent": {"Sb 5s": 42, "O 2p": 26, "P 3p": 4, "In 5s": 1, "Sb 5p": 1, "the rest": 27}, "shares_of_the_highest_filled_state_percent": {"O 2p": 98, "P 3p": 1, "the rest": 2}, "shares_of_the_lowest_empty_state_percent": {"Sb 5s": 42, "O 2p": 24, "P 3p": 3, "In 5s": 1, "the rest": 29}}, "ground_state": {"method": "r²SCAN", "program": "our DFT code", "energy_above_hull_meV_per_atom": 0, "magnetic_order": "none"}, "run_times": {"this_property": ["Our DFT code, r²SCAN single point with density of states (68 atoms, 3×3×3 k-mesh, 245-point k-mesh for the density of states): 9.4 min on 16 vCPUs (AMD EPYC)."]}}